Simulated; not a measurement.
{"material": "amorphous SiO₂/largely crystalline HfO₂ with an oxide layer of 50% Ce and 50% Ge", "family": "dipole layers between amorphous silica and largely crystalline hafnia", "design": {"dopant": "Ge", "codopant": "Ce", "share": 50}, "added_cations_1e14_per_cm2": {"Ce": 3.63, "Ge": 3.63}, "method": "Learned potentials made this structure. NEP89 quenched the two films, and PET-MAD relaxed them, and then, with every mass set to 25 u, melted the middle of the stack at 5000 K, held it at 3200 K for 4.5 ps, cooled it to 1400 K in 9 ps and then to 100 K, and relaxed it. r²SCAN at 500 eV (PAW, Γ point, dipole correction) then relaxed it for up to 12 steps, towards 0.12 eV/Å. Atoms tagged 0 stayed where the potentials put them, and those tagged 2 moved as one body. The undoped stacks' and crystalline oxides' values were calculated beforehand in the DFT code, with the same PAW files. A threshold shift is the vacuum step of a blank, which is the same stack with a layer of HfO₂, less this stack's.", "check_against_measurements": "This method missed its check: for six elements, differences between mean shifts were 0.32 V off, where 0.25 was allowed and predicting no change gives 0.44. That supports a large change's direction, and not its size. The other quantities are unchecked. No measured shift was compared for Ce. No measured shift was compared for Ge.", "limits": "There is no silicon channel, gate metal or fixed charge, and the layer was put at the interface by hand. The potentials have no explicit long-range electrostatics. PET-MAD's energies favour large dipoles more than r²SCAN's do, so it probably exaggerates differences between layers. The slab's free faces can set its gap. The melt's height is fixed by an assumed volume for each oxide, which the added thickness mostly repeats.", "note": "This is one small glass. Its step scatters from glass to glass by 0.6 to 1.2 V, depending on the layer, so only the mean of many is a prediction. A state's shares are as the DFT code divides it among the atoms, and another division would give other shares.", "zero_of_the_shifts": "The blank only adds HfO₂ to HfO₂, which should shift nothing, yet its vacuum step lies 0.26 ± 0.05 V from that of the stack with no layer, for an unknown cause. So the zero of these shifts is unsure by about that much, and those from the blank were mostly more negative than the measured ones.", "threshold_shift_of_all_cells_V": {"mean": -0.392, "standard_error": 0.061, "cells": 122, "mean_from_the_stack_with_no_layer": -0.126}, "r2SCAN": {"vacuum_step_hafnia_less_silica_eV": -0.228, "slab_gap_eV": 1.416, "highest_filled_state_shares": {"Si": 0.0, "O": 0.93, "Hf": 0.04, "Ce": 0.02, "Ge": 0.0}, "lowest_empty_state_shares": {"Si": 0.0, "O": 0.04, "Hf": 0.0, "Ce": 0.96, "Ge": 0.0}, "threshold_shift_V": -0.168, "largest_force_left_eV_per_angstrom": 0.097, "dopants": {"Ce": {"effective_coordination_number": 4.51, "oxygen_bond_angstrom": 2.192, "share_of_its_oxygens_on_Si": 0.22, "share_of_its_oxygens_on_Hf": 0.67}, "Ge": {"effective_coordination_number": 4.15, "oxygen_bond_angstrom": 1.774, "share_of_its_oxygens_on_Si": 0.24, "share_of_its_oxygens_on_Hf": 0.53}}, "Si_O_Si_bridges": 40, "oxygens_on_one_Si": 16, "O_O_bonds": 0}, "structure_from_the_learned_potentials": {"cell_angstrom": [10.5, 10.5, 30.0], "elements": "Si O O Si Si Si Si O O Si Si O Si O O O O O O Si O O Si O O O O Si O Si O Si O O O O O O Si O O O Si O Si O Si Si O Si O Si Si O O Si O O O O O O O Si O Si O O O O O O O O O O Hf O O O O O O Hf Hf O Hf Hf Hf Hf O Hf O O Hf Hf Hf O O O O O O Hf Hf O O O O O O O Hf O O Hf O O O O O Hf O Hf O O O O O O O Hf O Hf O Hf Hf O O O Hf O Hf Hf O O Ce O O O O Ge O O O Ce O O O O Ce O O Ge Ge Ge Ce O", "tags": "111001111100101010001101100110101000101010111000011100101001101101110101111211211211111112111211211121221121112122111221211122121221121121112211111111111111111111111111", "positions_angstrom": [[5.358, 0.603, 16.265], [3.924, 4.522, 10.453], [0.267, 9.792, 12.033], [3.596, 3.694, 6.456], [5.059, 10.08, 8.276], [7.233, 4.851, 19.203], [8.752, 3.546, 11.77], [8.104, 10.114, 13.355], [9.248, 8.127, 18.259], [1.748, 5.444, 12.75], [6.963, 6.134, 8.044], [6.933, 4.547, 8.334], [0.144, 9.211, 10.545], [4.485, 0.013, 5.066], [3.904, 7.303, 10.737], [4.47, 0.942, 7.58], [3.104, 1.599, 12.899], [0.477, 1.61, 7.723], [4.698, 9.013, 7.129], [1.615, 8.083, 6.915], [1.504, 5.546, 11.142], [10.143, 3.915, 11.038], [4.222, 6.594, 6.409], [6.601, 6.366, 18.768], [7.673, 3.585, 10.609], [10.227, 4.294, 7.066], [6.672, 10.283, 8.443], [3.223, 8.777, 10.533], [3.342, 5.906, 12.795], [5.058, 1.201, 6.063], [7.392, 3.577, 15.301], [3.952, 9.093, 5.665], [10.198, 10.454, 9.577], [4.401, 7.62, 5.129], [2.312, 8.982, 5.706], [0.42, 6.954, 6.843], [0.737, 6.379, 13.648], [8.428, 6.353, 7.341], [4.19, 3.177, 9.544], [5.656, 6.439, 7.152], [1.641, 8.581, 10.18], [4.059, 3.789, 8.004], [3.909, 0.925, 11.676], [3.52, 1.888, 10.357], [7.108, 3.211, 9.184], [4.502, 2.638, 5.612], [7.608, 0.792, 7.544], [0.862, 3.185, 7.54], [8.03, 2.126, 8.415], [7.852, 7.841, 10.665], [8.985, 2.13, 12.435], [0.6, 4.74, 10.061], [9.959, 5.845, 7.582], [2.048, 3.235, 6.44], [5.754, 5.624, 11.776], [10.395, 0.1, 7.977], [7.107, 7.018, 9.44], [1.39, 3.783, 8.967], [3.802, 5.15, 5.808], [4.201, 9.561, 9.501], [5.534, 0.832, 11.95], [8.996, 0.065, 7.115], [9.433, 8.125, 10.379], [4.215, 5.829, 11.366], [0.916, 9.347, 7.716], [7.03, 5.801, 12.759], [5.683, 2.577, 9.492], [7.03, 9.216, 10.913], [6.688, 1.162, 6.228], [10.284, 5.81, 9.17], [2.917, 7.122, 7.324], [7.814, 7.054, 12.107], [3.844, 10.157, 21.028], [1.318, 3.622, 20.428], [9.587, 2.322, 19.988], [6.77, 0.273, 24.934], [7.95, 2.292, 16.683], [0.853, 2.245, 18.205], [8.7, 6.049, 23.294], [7.159, 8.006, 15.995], [5.145, 4.497, 16.844], [9.964, 4.009, 22.553], [3.989, 1.337, 15.725], [5.164, 2.893, 18.841], [3.299, 5.349, 17.507], [3.885, 0.506, 18.594], [2.739, 9.308, 19.304], [5.053, 6.605, 20.399], [0.225, 2.362, 21.674], [5.298, 5.849, 23.803], [0.981, 8.589, 20.077], [5.592, 2.384, 21.999], [6.03, 4.367, 20.197], [3.611, 9.441, 23.762], [5.691, 10.193, 20.145], [10.385, 5.959, 21.928], [7.637, 7.627, 22.588], [4.044, 2.652, 20.666], [6.195, 1.611, 20.078], [3.348, 3.219, 17.959], [6.682, 4.851, 24.778], [6.339, 5.964, 14.271], [0.402, 7.55, 23.058], [5.53, 9.892, 23.743], [5.901, 7.972, 17.522], [6.795, 8.463, 20.814], [7.444, 2.716, 22.844], [6.202, 6.209, 22.016], [9.534, 3.719, 17.064], [9.126, 7.624, 21.075], [2.022, 2.512, 22.678], [9.076, 10.086, 20.289], [2.774, 0.584, 22.506], [6.096, 7.92, 23.914], [2.488, 7.539, 18.164], [0.582, 7.166, 18.457], [1.215, 5.103, 17.783], [6.416, 0.305, 22.126], [4.656, 4.136, 22.78], [6.981, 9.433, 18.56], [3.544, 6.581, 24.306], [2.899, 4.102, 21.541], [6.803, 0.613, 15.505], [10.38, 0.65, 19.014], [8.579, 9.307, 23.205], [9.923, 0.841, 22.649], [0.279, 6.874, 16.251], [8.935, 2.436, 24.883], [2.619, 4.815, 15.644], [1.871, 5.675, 22.271], [4.491, 1.327, 23.33], [10.401, 3.993, 19.01], [8.895, 0.653, 17.628], [8.212, 0.965, 23.764], [2.474, 8.263, 14.695], [10.276, 9.367, 21.899], [8.337, 4.092, 23.979], [0.378, 5.919, 19.945], [1.2, 0.649, 20.738], [8.704, 4.972, 19.754], [2.494, 7.708, 23.061], [1.489, 9.639, 22.81], [3.108, 2.848, 14.378], [2.486, 1.494, 17.345], [1.574, 3.969, 13.389], [10.336, 9.174, 14.789], [4.505, 7.791, 14.608], [7.15, 3.613, 18.16], [3.715, 7.476, 21.533], [1.459, 10.248, 17.942], [4.85, 3.689, 14.142], [6.636, 10.016, 12.429], [8.156, 4.631, 12.836], [5.574, 8.931, 13.34], [5.95, 1.623, 17.422], [0.512, 4.446, 15.688], [3.308, 9.885, 11.717], [3.694, 5.324, 19.647], [4.961, 9.524, 16.46], [1.582, 2.31, 15.612], [10.115, 0.697, 13.465], [4.479, 6.866, 16.592], [4.693, 8.38, 19.228], [5.92, 4.447, 15.264], [8.287, 8.636, 19.655], [0.835, 7.748, 14.842], [8.468, 9.623, 15.971], [9.296, 1.348, 15.237]]}, "structure_after_r2SCAN": {"cell_angstrom": [10.5, 10.5, 30.0], "elements": "Si O O Si Si Si Si O O Si Si O Si O O O O O O Si O O Si O O O O Si O Si O Si O O O O O O Si O O O Si O Si O Si Si O Si O Si Si O O Si O O O O O O O Si O Si O O O O O O O O O O Hf O O O O O O Hf Hf O Hf Hf Hf Hf O Hf O O Hf Hf Hf O O O O O O Hf Hf O O O O O O O Hf O O Hf O O O O O Hf O Hf O O O O O O O Hf O Hf O Hf Hf O O O Hf O Hf Hf O O Ce O O O O Ge O O O Ce O O O O Ce O O Ge Ge Ge Ce O", "tags": "111001111100101010001101100110101000101010111000011100101001101101110101111211211211111112111211211121221121112122111221211122121221121121112211111111111111111111111111", "positions_angstrom": [[5.441, 0.523, 16.346], [3.953, 4.578, 10.436], [0.229, 9.692, 12.028], [3.596, 3.694, 6.456], [5.059, 10.08, 8.276], [7.332, 4.742, 19.28], [8.781, 3.603, 11.8], [8.005, 10.269, 13.178], [9.351, 8.044, 18.353], [1.778, 5.407, 12.769], [6.963, 6.134, 8.044], [6.933, 4.547, 8.334], [0.114, 9.186, 10.519], [4.485, 0.013, 5.066], [3.881, 7.35, 10.763], [4.47, 0.942, 7.58], [3.084, 1.623, 12.912], [0.477, 1.61, 7.723], [4.698, 9.013, 7.129], [1.615, 8.083, 6.915], [1.528, 5.532, 11.159], [10.147, 3.939, 11.016], [4.222, 6.594, 6.409], [6.749, 6.279, 18.855], [7.699, 3.508, 10.64], [10.227, 4.294, 7.066], [6.672, 10.283, 8.443], [3.174, 8.803, 10.511], [3.359, 5.913, 12.812], [5.058, 1.201, 6.063], [7.493, 3.525, 15.352], [3.952, 9.093, 5.665], [10.209, 10.466, 9.58], [4.401, 7.62, 5.129], [2.312, 8.982, 5.706], [0.42, 6.954, 6.843], [0.763, 6.337, 13.664], [8.428, 6.353, 7.341], [4.188, 3.214, 9.549], [5.656, 6.439, 7.152], [1.605, 8.552, 10.138], [4.059, 3.789, 8.004], [3.825, 0.969, 11.645], [3.462, 1.949, 10.342], [7.113, 3.211, 9.2], [4.502, 2.638, 5.612], [7.608, 0.792, 7.544], [0.862, 3.185, 7.54], [8.03, 2.126, 8.415], [7.801, 7.872, 10.631], [9.111, 2.314, 12.651], [0.62, 4.754, 10.057], [9.959, 5.845, 7.582], [2.048, 3.235, 6.44], [5.752, 5.702, 11.785], [10.395, 0.1, 7.977], [7.075, 7.003, 9.438], [1.39, 3.783, 8.967], [3.802, 5.15, 5.808], [4.168, 9.573, 9.484], [5.447, 0.846, 11.874], [8.996, 0.065, 7.115], [9.369, 8.15, 10.297], [4.212, 5.874, 11.372], [0.916, 9.347, 7.716], [7.032, 5.886, 12.752], [5.676, 2.599, 9.513], [6.909, 9.208, 10.838], [6.688, 1.162, 6.228], [10.31, 5.829, 9.166], [2.917, 7.122, 7.324], [7.787, 7.161, 12.113], [3.909, 10.025, 21.111], [1.381, 3.492, 20.578], [9.667, 2.192, 20.086], [6.833, 0.085, 25.05], [8.0, 2.206, 16.739], [0.97, 2.124, 18.334], [8.762, 5.861, 23.41], [7.276, 7.934, 16.131], [5.258, 4.539, 16.792], [10.027, 3.821, 22.668], [4.089, 1.251, 15.745], [5.218, 2.822, 18.96], [3.417, 5.284, 17.508], [3.908, 0.392, 18.645], [2.82, 9.205, 19.332], [5.161, 6.485, 20.487], [0.257, 2.186, 21.77], [5.36, 5.661, 23.919], [1.058, 8.493, 20.125], [5.662, 2.214, 22.111], [6.147, 4.269, 20.302], [3.673, 9.253, 23.878], [5.769, 10.042, 20.268], [10.453, 5.768, 22.028], [7.699, 7.439, 22.704], [4.111, 2.588, 20.759], [6.214, 1.472, 20.191], [3.479, 3.118, 17.941], [6.745, 4.663, 24.894], [6.374, 5.976, 14.28], [0.465, 7.362, 23.174], [5.593, 9.704, 23.859], [5.977, 7.851, 17.606], [6.855, 8.281, 20.917], [7.506, 2.528, 22.96], [6.263, 6.036, 22.139], [9.638, 3.576, 17.144], [9.189, 7.452, 21.174], [2.084, 2.324, 22.794], [9.155, 9.927, 20.409], [2.837, 0.396, 22.622], [6.158, 7.732, 24.03], [2.558, 7.467, 18.196], [0.675, 7.058, 18.552], [1.31, 5.0, 17.839], [6.478, 0.117, 22.242], [4.718, 3.948, 22.896], [7.075, 9.296, 18.663], [3.606, 6.393, 24.422], [2.925, 3.862, 21.8], [6.919, 0.504, 15.642], [10.48, 0.518, 19.135], [8.641, 9.119, 23.321], [9.985, 0.653, 22.765], [0.366, 6.786, 16.31], [8.997, 2.248, 24.999], [2.693, 4.746, 15.637], [1.933, 5.487, 22.387], [4.553, 1.139, 23.446], [10.533, 3.868, 19.105], [8.943, 0.596, 17.808], [8.275, 0.777, 23.88], [2.465, 8.246, 14.735], [10.333, 9.186, 22.029], [8.399, 3.904, 24.095], [0.489, 5.804, 20.041], [1.271, 0.526, 20.85], [8.812, 4.813, 19.828], [2.556, 7.52, 23.177], [1.551, 9.451, 22.926], [3.191, 2.822, 14.428], [2.556, 1.4, 17.387], [1.642, 3.937, 13.416], [10.238, 9.014, 14.785], [4.506, 7.801, 14.658], [7.194, 3.53, 18.218], [3.777, 7.267, 21.633], [1.491, 10.14, 17.98], [4.945, 3.632, 14.13], [6.525, 10.031, 12.338], [8.168, 4.741, 12.791], [5.526, 8.956, 13.338], [5.995, 1.549, 17.514], [0.588, 4.36, 15.762], [3.199, 9.941, 11.67], [3.936, 5.274, 19.492], [5.05, 9.438, 16.536], [1.66, 2.294, 15.685], [9.989, 0.582, 13.458], [4.517, 6.871, 16.595], [4.778, 8.272, 19.32], [6.027, 4.414, 15.231], [8.361, 8.478, 19.768], [0.836, 7.67, 14.872], [8.61, 9.533, 16.261], [9.363, 1.139, 15.401]]}, "run_times": ["melt and quench of 2 cells with the learned potential PET-MAD, 64 runs (168 atoms): 2,917 to 5,629 s each on 4 vCPUs (AMD EPYC, Intel Xeon).", "r²SCAN relaxation, 128 runs (168 atoms): 474 to 12,619 s each on 16 vCPUs (AMD EPYC, Intel Xeon).", "HSE06 single point, 4 runs (168 atoms): 518 to 1,249 s each on 16 vCPUs (AMD EPYC, Intel Xeon)."]}